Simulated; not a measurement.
{"material": "CdCl₂ on ZrSe₂, antiparallel", "series": ["One layer on ZrSe₂, antiparallel, on a common lattice: the upper layer changes", "CdCl₂ on one layer, antiparallel, on a common lattice: the lower layer changes"], "method": "Plane-wave PAW DFT in VASP, with static nuclei and a dipole correction, for a free-standing stack. It's relaxed in r²SCAN+rVV10 at 380 eV and 12×12 k-points, and again in each of rev-vdW-DF2, optB86b-vdW and LDA, on that method's own lattice. The layers are strained to one lattice, at which their tensions cancel, so there is no moiré. HSE06-D3(BJ) gives single points on the r²SCAN+rVV10 structures, at 350 eV and 9×9 k-points. Levels are generalised Kohn–Sham ones, on the mesh and the lines of symmetry, or for HSE06 on its mesh and at the main method's edges and valleys. Spin–orbit coupling is left out unless it's named, and starts with spin were tried in r²SCAN+rVV10. Each layer's type of structure is assumed, and it may never have been made in that form. The whole upper layer is shifted along the cell's long diagonal, and at each shift only its mean place in the plane is held. Each stacking keeps its symmetry, which in the hollows is threefold. Barriers and stresses are read from a Fourier series through those energies and slopes. Real bilayers switch by moving their walls, so the barrier gives no coercive field. The FFT grids are set by hand, so that compared runs share them, and VASP warns wherever one is under its accurate size.", "definitions": "In the eclipsed stacking the facing anions lie over each other, and the hollow ones are a third and two thirds of the cell's long diagonal from it. A stacking's letters are its planes' sites from the bottom, with capitals for the anions and a space between layers. Two layers are parallel if the sites run the same way from the first plane of each to its second. The binding energy is against the layers alone on the same lattice, per area of one interface, and a spacing is between the facing planes of atoms. The potential's step is the electrostatic potential in the vacuum above less that below, and so is positive where the dipole points up. An electron's vacuum level is that much higher below than above. The polarisation is the dipole per area, which is ε₀ times the step. The moved electrons are those that cross the middle of a gap as the layers are put together.", "known_errors": ["Against measurements, r²SCAN+rVV10's mean absolute error, as a share of their mean, is 16% for the steps of BN's and four dichalcogenides' parallel stacks of 2 to 6 layers (chiefly Wang et al., arXiv:2108.07659, and Cao et al., arXiv:2407.20303; 14 values, mostly too low; 18% in changes between like cases, with 13 of 16 the right way; mark met); 2.8% for a BN bilayer's steps up to 1.7 GPa (arXiv:2609.30491; 5 values, mostly too high; 13% in changes between like cases, with 10 of 10 the right way; mark met); 6% for the splittings at K between the layers of WSe₂ (2 values; 36% in changes between like cases, with 1 of 1 the right way; mark met); 7% for bilayers' shear modes (10 values, mostly too low; 29% in changes between like cases, with 4 of 4 the right way; mark met); 6% for their breathing modes (7 values, mostly too low; 48% in changes between like cases, with 5 of 5 the right way; mark met); 51% for a shear wall's width in WS₂ (Weston et al., arXiv:1911.12664, who don't define it; 1 value, too high; mark missed); 0.3% for hexagonal layers' lattice constants, against their bulk crystals' (11 values, mostly too high; 2.2% in changes between like cases, with 53 of 53 the right way; mark met); 1.6% for the distances between layers' middles, against their bulk crystals' (13 values, mostly too high; 3.4% in changes between like cases, with 67 of 67 the right way; mark met). The marks are our own, and were set beforehand.", "Barriers and binding energies weren't checked against measurements. In an early sample of these bilayers, the bridge's energy differs from the RPA's by 6% (40 cases, and 30% at worst) in r²SCAN+rVV10, and by 77% (40 cases, mostly above, and 124% at worst) in HSE06-D3(BJ). Neither the RPA nor HSE06-D3(BJ) has its own spacings, on which that energy depends steeply.", "The LDA has no long-range dispersion. Its binding energies in an early sample of bilayers differ from r²SCAN+rVV10's by 34% (144 cases, mostly below, and 50% at worst).", "In an early sample, Quantum ESPRESSO differs from VASP by 7% (47 cases, mostly below, and at worst −9.9 against +1.9 mV) in the step, and 11% (56 cases, mostly below, and 18% at worst) in the bridge's energy. Each such percentage is the sum of the differences' sizes over the sum of the values'. A later case can differ by more than the sample's worst.", "A Janus layer's own step differs between the codes through Quantum ESPRESSO's potentials, which were made for PBE. In one MoSSe layer its step is 11% under VASP's with PseudoDojo's and 5% over with SG15's, while harder potentials move VASP's by under 2%.", "Band edges and gaps weren't checked against measurements. These methods' gaps, HSE06's included, are usually under a free layer's quasiparticle gap."], "layers_from_the_bottom": [{"layer": "ZrSe₂", "structure": "octahedral (T)", "r²SCAN+rVV10": {"own_lattice_constant_A": 3.791, "strain_percent": 0.19, "size_of_its_own_step_V": 0.0}}, {"layer": "CdCl₂", "structure": "octahedral (T)", "r²SCAN+rVV10": {"own_lattice_constant_A": 3.812, "strain_percent": -0.37, "size_of_its_own_step_V": 0.0}}], "symmetry": "The two hollow stackings aren't related by symmetry, so they can differ in energy, and their dipoles needn't be opposite.", "lattice_constant_A": {"r²SCAN+rVV10": 3.798, "rev-vdW-DF2": 3.79, "optB86b-vdW": 3.782, "LDA": 3.722}, "binding_energy_in_the_lower_hollow_meV_per_A2": {"r²SCAN+rVV10": 13.74, "LDA": 9.1}, "stackings": {"first hollow": {"sites": "AbC AcB", "spacing_A": {"r²SCAN+rVV10": 3.077, "rev-vdW-DF2": 3.038, "optB86b-vdW": 3.039, "LDA": 2.899}, "potential's_step_mV": {"r²SCAN+rVV10": 53.8, "rev-vdW-DF2": 64.9, "optB86b-vdW": 67.5, "LDA": 100.4, "HSE06-D3(BJ)": 42.1}, "upward_force_left_on_the_upper_layer_eV_per_A_per_cell": {"HSE06-D3(BJ)": -0.062}, "electrons_moved_up_1e12_per_cm2": {"r²SCAN+rVV10": [-1.4]}, "shear_mode_of_rigid_layers_per_cm": {"r²SCAN+rVV10": 16.1, "rev-vdW-DF2": 15.8, "optB86b-vdW": 15.9, "LDA": 16.9}, "breathing_mode_of_rigid_layers_per_cm": {"r²SCAN+rVV10": 31.6, "rev-vdW-DF2": 31.5, "optB86b-vdW": 31.7, "LDA": 33.5}, "gap_eV": {"r²SCAN+rVV10": 0.86, "rev-vdW-DF2": 0.482, "optB86b-vdW": 0.465, "LDA": 0.295, "HSE06": 1.222}, "valence_and_conduction_edges_against_the_vacuum_above_eV": {"r²SCAN+rVV10": [-5.964, -5.104], "rev-vdW-DF2": [-5.738, -5.256], "optB86b-vdW": [-5.684, -5.218], "LDA": [-5.606, -5.31], "HSE06": [-6.17, -4.948]}, "their_places": {"r²SCAN+rVV10": ["Γ, with 100% and 0% on the layers from the bottom", "M, with 100% and 0% on the layers from the bottom"], "rev-vdW-DF2 with spin–orbit coupling": ["Γ, with 100% and 0% on the layers from the bottom", "M, with 100% and 0% on the layers from the bottom"], "HSE06": ["Γ, with 100% and 0% on the layers from the bottom", "M, with 100% and 0% on the layers from the bottom"]}}, "second hollow": {"sites": "AbC BaC", "energy_over_the_first_hollow_meV_per_cell": {"r²SCAN+rVV10": 9.03, "optB86b-vdW": 9.27, "LDA": 13.76, "HSE06-D3(BJ)": 10.8}, "spacing_A": {"r²SCAN+rVV10": 3.143, "rev-vdW-DF2": 3.095, "optB86b-vdW": 3.096, "LDA": 2.978}, "potential's_step_mV": {"r²SCAN+rVV10": 39.9, "rev-vdW-DF2": 28.8, "optB86b-vdW": 32.5, "LDA": 42.3, "HSE06-D3(BJ)": 34.3}, "upward_force_left_on_the_upper_layer_eV_per_A_per_cell": {"HSE06-D3(BJ)": -0.066}, "electrons_moved_up_1e12_per_cm2": {"r²SCAN+rVV10": [-0.92]}, "shear_mode_of_rigid_layers_per_cm": {"r²SCAN+rVV10": 13.3, "rev-vdW-DF2": 13.0, "optB86b-vdW": 13.2, "LDA": 12.6}, "breathing_mode_of_rigid_layers_per_cm": {"r²SCAN+rVV10": 30.5, "rev-vdW-DF2": 30.8, "optB86b-vdW": 31.0, "LDA": 31.7}, "gap_eV": {"r²SCAN+rVV10": 0.854, "rev-vdW-DF2": 0.474, "optB86b-vdW": 0.458, "LDA": 0.283, "HSE06": 1.217}, "valence_and_conduction_edges_against_the_vacuum_above_eV": {"r²SCAN+rVV10": [-5.97, -5.116], "rev-vdW-DF2": [-5.765, -5.291], "optB86b-vdW": [-5.71, -5.252], "LDA": [-5.65, -5.367], "HSE06": [-6.172, -4.954]}, "their_places": {"r²SCAN+rVV10": ["Γ, with 100% and 0% on the layers from the bottom", "M, with 100% and 0% on the layers from the bottom"], "rev-vdW-DF2 with spin–orbit coupling": ["Γ, with 100% and 0% on the layers from the bottom", "M, with 99% and 1% on the layers from the bottom"], "HSE06": ["Γ, with 100% and 0% on the layers from the bottom", "M, with 100% and 0% on the layers from the bottom"]}}, "bridge": {"sites": "midway between the hollows", "energy_over_the_first_hollow_meV_per_cell": {"r²SCAN+rVV10": 17.49, "LDA": 18.76, "HSE06-D3(BJ)": 23.08}, "spacing_A": {"r²SCAN+rVV10": 3.215, "LDA": 3.053}, "potential's_step_mV": {"r²SCAN+rVV10": 56.4, "LDA": 84.9, "HSE06-D3(BJ)": 48.3}, "upward_force_left_on_the_upper_layer_eV_per_A_per_cell": {"HSE06-D3(BJ)": -0.063}}, "eclipsed": {"sites": "AbC CbA", "energy_over_the_first_hollow_meV_per_cell": {"r²SCAN+rVV10": 66.28, "optB86b-vdW": 67.38, "LDA": 55.89, "HSE06-D3(BJ)": 92.33}, "spacing_A": {"r²SCAN+rVV10": 3.705, "rev-vdW-DF2": 3.63, "optB86b-vdW": 3.622, "LDA": 3.544}, "potential's_step_mV": {"r²SCAN+rVV10": 74.4, "rev-vdW-DF2": 85.7, "optB86b-vdW": 90.9, "LDA": 109.6, "HSE06-D3(BJ)": 69.9}, "upward_force_left_on_the_upper_layer_eV_per_A_per_cell": {"HSE06-D3(BJ)": -0.058}}}, "sliding_between_the_hollows": {"change_in_the_step_from_the_first_to_the_second_mV": {"r²SCAN+rVV10": -13.9, "rev-vdW-DF2": -36.1, "optB86b-vdW": -35.1, "LDA": -58.1, "HSE06-D3(BJ)": -7.8}, "half_the_change_in_polarisation_pC_per_m": {"r²SCAN+rVV10": 0.062, "rev-vdW-DF2": 0.16, "optB86b-vdW": 0.155, "LDA": 0.257, "HSE06-D3(BJ)": 0.035}, "methods_agree_on_that_change's_sign": "yes", "methods_agree_on_the_lower_hollow": "yes", "barrier_from_the_lower_hollow_meV_per_cell": {"r²SCAN+rVV10": 17.77, "LDA": 19.56}, "barrier_from_the_lower_hollow_meV_per_A2": {"r²SCAN+rVV10": 1.422, "LDA": 1.63}, "barrier_from_the_higher_hollow_meV_per_cell": {"r²SCAN+rVV10": 8.74, "LDA": 5.79}, "largest_shear_stress_out_of_the_lower_hollow_MPa": {"r²SCAN+rVV10": 301.0, "optB86b-vdW": 302.0, "LDA": 338.0}}, "r²SCAN+rVV10_along_the_long_diagonal": {"shift_from_the_eclipsed_stacking_A": [0.0, 1.097, 2.193, 2.741, 3.29, 3.838, 4.386, 5.483], "energy_meV_per_cell": [66.28, 42.97, 0.0, 9.14, 17.49, 14.72, 9.03, 44.15], "spacing_A": [3.705, 3.45, 3.077, 3.149, 3.215, 3.189, 3.143, 3.46], "potential's_step_mV": [74.4, 73.1, 53.8, 58.6, 56.4, 47.2, 39.9, 68.4]}, "r²SCAN+rVV10_structure_in_the_first_hollow": {"cell_A": [[3.2896, -1.8992, 0.0], [3.2896, 1.8992, 0.0], [0.0, 0.0, 24.0]], "fractional_positions": {"Se": "0.0000 0.0000 0.3100; 0.6667 0.6667 0.4404", "Zr": "0.3333 0.3333 0.3752", "Cl": "0.0000 0.0000 0.5686; 0.3333 0.3333 0.6900", "Cd": "0.6667 0.6667 0.6292"}}, "run_times": ["r²SCAN+rVV10 relaxation in VASP, 15 runs (3 to 6 atoms): 80 to 744 s each on 8 vCPUs (AMD EPYC).", "r²SCAN+rVV10 relaxation in VASP, 6 runs (6 atoms): 481 to 1,063 s each on 16 vCPUs (AMD EPYC, Intel Xeon).", "r²SCAN+rVV10 single point and bands in VASP, 2 runs (6 atoms): 275 to 342 s each on 16 vCPUs (AMD EPYC).", "r²SCAN+rVV10 single points in VASP, 2 runs (6 atoms): 397 to 563 s each on 8 vCPUs (AMD EPYC, Intel Xeon).", "rev-vdW-DF2 relaxation in VASP, 18 runs (3 to 6 atoms): 23 to 674 s each on 8 vCPUs (AMD EPYC, Intel Xeon).", "rev-vdW-DF2 single point and bands in VASP, 2 runs (6 atoms): 102 to 204 s each on 8 vCPUs (AMD EPYC).", "rev-vdW-DF2 single point and bands with spin–orbit coupling in VASP, 2 runs (6 atoms): 625 to 720 s each on 16 vCPUs (AMD EPYC).", "rev-vdW-DF2 single points in VASP, 2 runs (6 atoms): 289 to 295 s each on 8 vCPUs (AMD EPYC).", "optB86b-vdW relaxation in VASP, 18 runs (3 to 6 atoms): 34 to 673 s each on 8 vCPUs (AMD EPYC, Intel Xeon).", "optB86b-vdW single point and bands in VASP, 2 runs (6 atoms): 177 to 182 s each on 8 vCPUs (AMD EPYC, Intel Xeon).", "optB86b-vdW single points in VASP, 2 runs (6 atoms): 395 to 408 s each on 8 vCPUs (AMD EPYC).", "LDA relaxation in VASP, 18 runs (3 to 6 atoms): 18 to 529 s each on 8 vCPUs (AMD EPYC, Intel Xeon).", "LDA single point and bands in VASP, 2 runs (6 atoms): 113 to 126 s each on 8 vCPUs (AMD EPYC).", "LDA single points in VASP, 2 runs (6 atoms): 247 to 262 s each on 8 vCPUs (AMD EPYC).", "HSE06-D3(BJ) single point in VASP, 4 runs (6 atoms): 796 to 3,194 s each on 32 vCPUs (AMD EPYC, Intel Xeon).", "r²SCAN+rVV10 single points with spin in VASP, 2 runs (6 atoms): 261 to 271 s each on 8 vCPUs (AMD EPYC).", "r²SCAN+rVV10 single points of the layers, together and alone, in VASP, 2 runs (6 atoms): 186 to 364 s each on 8 vCPUs (AMD EPYC)."]}